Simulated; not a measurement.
{"formula": "Ba2Ni3O8", "space_group": "C2/m", "property": "Seebeck coefficient against doping and temperature", "of": {"carriers": "holes"}, "method": {"name": "Boltzmann equation at a constant relaxation time, on HSE06's bands with spin–orbit coupling", "program": "The DFT code and BoltzTraP2 26.3.1", "known_error": "In our tests on 16 doped crystals with gaps under 1 eV in r²SCAN, it missed 66 measured coefficients by 20 μV/K in the median, and nine in ten by under 70. Our tests had bands that were fitted to HSE06's levels at fewer k-points."}, "notes": ["Each mass is that of one parabolic band with as many holes and the same conductivity or Seebeck coefficient.", "While one sign of carrier conducts, the coefficient depends on how the relaxation time changes with energy, and not on its length. The second set of values has scattering in proportion to the density of states, which in doped crystals missed measurements by more, nearly always falling short, and sometimes had the wrong sign.", "Doping only moves the Fermi level in the static crystal's bands, which is crude at 10²¹ per cm³. Phonon drag and polarons are left out, and whether the crystal can be so doped or so heated isn't calculated.", "The remaining notes are on the crystal's structure and ground state.", "In a compound of low-spin Fe, Co or Ni without moments, the gap in r²SCAN+U can be too wide as well as too narrow."], "caution": "Some of these results are doubtful; see the notes after them.", "values": {"net_doping_per_cm3": [1e+18, 1e+19, 1e+20, 1e+21], "seebeck_coefficient_microvolt_per_K": {"300 K": [711, 512, 314, 123], "600 K": [774, 575, 377, 181], "900 K": [813, 614, 416, 219]}, "seebeck_coefficient_with_scattering_by_density_of_states_microvolt_per_K": {"300 K": [688, 490, 292, 94], "600 K": [740, 542, 343, 143], "900 K": [778, 580, 382, 183]}, "seebeck_coefficient_by_axis_microvolt_per_K": {"best conducting": {"300 K": [716, 518, 320, 130], "600 K": [778, 580, 381, 184], "900 K": [811, 613, 414, 216]}, "second": {"300 K": [701, 502, 304, 106], "600 K": [754, 555, 356, 158], "900 K": [793, 595, 396, 199]}, "third": {"300 K": [824, 626, 433, 271], "600 K": [903, 704, 505, 300], "900 K": [915, 716, 517, 315]}}, "conductivity_over_relaxation_time_1e18_per_ohm_m_s": {"300 K": [0.0072, 0.072, 0.71, 6.5], "600 K": [0.0053, 0.053, 0.52, 4.7], "900 K": [0.0037, 0.037, 0.37, 3.4]}, "conductivity_over_relaxation_time_by_axis_1e18_per_ohm_m_s": {"best conducting": {"300 K": [0.011, 0.11, 1.1, 10], "600 K": [0.0086, 0.086, 0.85, 7.8], "900 K": [0.0061, 0.061, 0.6, 5.6]}, "second": {"300 K": [0.0099, 0.099, 0.98, 8.5], "600 K": [0.0064, 0.064, 0.63, 5.4], "900 K": [0.0041, 0.041, 0.4, 3.6]}, "third": {"300 K": [0.00033, 0.0033, 0.034, 0.46], "600 K": [0.00074, 0.0074, 0.075, 0.85], "900 K": [0.00089, 0.0089, 0.089, 0.93]}}, "fermi_level_below_the_valence_band_top_eV": {"300 K": [-0.16, -0.1, -0.04, 0.04], "600 K": [-0.37, -0.25, -0.13, 0.0], "900 K": [-0.6, -0.42, -0.25, -0.06]}, "conductivity_mass_in_electron_masses": {"300 K": [3.9, 3.9, 4.0, 4.4], "600 K": [5.4, 5.4, 5.4, 6.0], "900 K": [7.6, 7.6, 7.7, 8.4]}, "seebeck_mass_in_electron_masses": {"300 K": [5.4, 5.4, 5.3, 4.6], "600 K": [4.4, 4.4, 4.4, 4.1], "900 K": [4.0, 4.0, 3.9, 3.8]}, "highest_power_factor_over_relaxation_time_1e10_W_per_m_K2_s": {"300 K": 11, "600 K": 15, "900 K": 16}, "doping_at_that_power_factor_per_cm3": {"300 K": 5e+20, "600 K": 9e+20, "900 K": 1e+21}, "seebeck_coefficient_at_that_power_factor_microvolt_per_K": {"300 K": 175, "600 K": 187, "900 K": 219}, "gap_of_these_bands_eV": 2.24}, "structure": {"cell": {"a": 12.28, "b": 5.832, "c": 5.016, "beta": 108.85}, "sites": [["Ba", "4i", 0.2802, 0, 0.8191], ["Ni", "2a", 0, 0, 0], ["Ni", "4h", 0, 0.2501, 0.5], ["O", "4i", 0.0833, 0, 0.3925], ["O", "4i", 0.4099, 0, 0.5285], ["O", "8j", 0.0841, 0.2208, 0.8802]], "relaxed_in": "r²SCAN+U (U = 2.4 eV on Ni)", "starting_structure": "a guess, made by putting other elements into a known structure and scaling its cell"}, "ground_state": {"method": "r²SCAN+U", "program": "dft", "energy_above_hull_meV_per_atom": 184, "magnetic_order": "none"}, "notes_on_the_results": {"notes": ["HSE06's levels were calculated at every k-point. A rough fit to them, from r²SCAN's bands, served only to choose the first of those k-points.", "The bands have a gap of 2.24 eV, against a gap of 0.86 eV in r²SCAN with spin–orbit coupling.", "Within 0.3 eV of their top, the valence bands have maxima at the zone-boundary point k = (1, 0, 0) (one valley), at a point near k = (0.58, 0, 0.3) (2 valleys, 0.22 eV lower) and at the zone-boundary point k = (0.5, 0.5, 0) (one valley, 0.25 eV lower). Here k is in the reciprocal axes of the conventional cell. Valleys with a barrier of under 15 meV between them count as one. Where two bands cross, the interpolation can make the crossing look like a valley.", "The sums count the calculated bands' states within 1.2 eV of the band edges, with BoltzTraP2's limit on the Fermi function's argument (fd._FD_XMAX) set to 60. For the second set, our script finds the mean squared velocity at each energy in bins of 0.005 meV, on up to eight randomly shifted k-meshes.", "BoltzTraP2 interpolated the bands from 245 k-points that symmetry leaves distinct, and misses further points near the edges by about 1 meV. As a check, the sums were repeated with those further points in the interpolation, with other random shifts. That changes the given tables of Seebeck coefficients and conductivities by 1% or less, with a coefficient's size taken as at least 86 μV/K and at most 500.", "The values without an axis are for grains of all orientations side by side. In so low a symmetry the axes are the conductivity's principal ones, which are found anew at each doping and temperature. It can conduct under 5% as well along the third as it does at best, so the coefficient there is of little use.", "The highest power factor is sought among the dopings of 10¹⁷ to 10²¹ per cm³ that give the coefficient the carriers' own sign, and leave the Fermi level within 0.5 eV of the gap. At 900 K it is still rising at one of those limits."]}, "run_times": {"this_property": ["r²SCAN single point, 2 runs (13 atoms): 9 s (60 k-points) and 16 s (240 k-points) on 4 vCPUs (AMD EPYC).", "r²SCAN single point with band energies (13 atoms, 144 k-points, bands at 190 k-points): 15 s on 16 vCPUs (AMD EPYC).", "r²SCAN single point with band energies (13 atoms, 144 k-points, bands at 26 k-points): 13 s on 4 vCPUs (AMD EPYC).", "r²SCAN+SOC single point with band energies, 5 runs (13 atoms, 120 k-points): from 15 s (bands at 12 k-points) to 45 s (bands at 109 k-points) on 16 vCPUs (AMD EPYC), summing to 2.5 min.", "Gaussian-process model of a hybrid's correction to the bands, 5 runs: 2 to 3 s each on 4 vCPUs (AMD EPYC), summing to 11 s.", "HSE06+SOC single point with band energies, 4 runs (13 atoms, 30 k-points, light settings): from 84 s (bands at 12 k-points) to 96 s (bands at 18 k-points) on 16 vCPUs (AMD EPYC), summing to 5.8 min.", "HSE06+SOC single point with band energies, 3 runs (13 atoms, 30 k-points, bands at 108 k-points, light settings): 17 to 23 min each on 16 vCPUs (Intel Xeon), summing to 61 min.", "BoltzTraP2, band interpolation and Boltzmann transport, 2 runs (13 atoms, 13 bands): 30 s (285 irreducible k-points) and 32 s (245 irreducible k-points) on 4 vCPUs (Intel Xeon).", "BoltzTraP2, band interpolation and search for valleys (13 atoms, 13 bands, 245 irreducible k-points): 2 s on 4 vCPUs (Intel Xeon).", "Together these used 19 vCPU-hours."]}}